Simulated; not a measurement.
{"formula": "La2Ni4GaP3", "space_group": "P-4m2", "property": "Bader charges", "method": {"name": "r²SCAN, with Bader's analysis of the density", "program": "our DFT code", "known_error": "In our tests on over 100 crystals, our DFT code's and VASP's mean charges of an element differed by 0.01 e in the median, and by about 0.3 e at most, in perchlorates, where our DFT code's match a calculation with all the electrons."}, "notes": ["Sites are numbered by element in the order of the structure's list, and are given only where an element's atoms differ by 0.05 e or more.", "A Bader charge is not an oxidation state: in a salt it's usually smaller, and in an alloy it also counts how the atoms share the space.", "Our own script averages the atoms' charges, and gives any maximum of the density on a bond between two like atoms of a non-metal or metalloid to those atoms.", "Electrons between the atoms, as in an electride, count as an atom's unless the density has a maximum there."], "structure": {"cell": {"a": 4.057, "c": 9.522}, "sites": [["La", "2g", 0, 0.5, 0.2438], ["Ni", "1a", 0, 0, 0], ["Ni", "1b", 0.5, 0.5, 0], ["Ni", "2g", 0, 0.5, 0.6271], ["Ga", "1c", 0.5, 0.5, 0.5], ["P", "1d", 0, 0, 0.5], ["P", "2g", 0, 0.5, 0.8742]], "relaxed_in": "r²SCAN", "starting_structure": "a calculated one from the Alexandria database"}, "values": {"mean_charges_e": {"La": 1.54, "Ni": -0.16, "Ga": 0.15, "P": -0.86}, "charges_of_unlike_sites_e": {"Ni1": -0.01, "Ni2": 0.0, "Ni3": -0.31, "P1": -0.77, "P2": -0.91}, "mean_basin_volumes_Å3": {"La": 19.3, "Ni": 12.7, "Ga": 14.1, "P": 17.7}}, "ground_state": {"method": "r²SCAN", "program": "our DFT code", "energy_above_hull_meV_per_atom": 54, "magnetic_order": "none"}, "run_times": {"this_property": ["Our DFT code, r²SCAN single point with Bader charges (10 atoms, 576 k-points): 53 s on 4 vCPUs (AMD EPYC)."]}}